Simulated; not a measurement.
{"formula": "W7MoSe16", "space_group": "P-6m2", "property": "point defect", "of": {"defect": "Re on W's site", "site": ["W", "3k", 0.8327, 0.1673, 0.5]}, "method": {"name": "DD-RSH-CAM supercell at one k-point, with the atoms held where r²SCAN+rVV10 left them after a search in PBEsol, and corrected for its size", "program": "VASP 6.6.1, with our DFT code for the band gap and the permittivities, and pydefect 0.10.1 for the correction", "known_error": "Seventeen donors' levels were 0.19 eV from measured ones on average, but the six deeper than 0.1 eV were 0.4 off and the worst 1.7."}, "notes": ["Charges from +3 to −1 were calculated, in a supercell of 72 atoms whose images lie 11.4 Å apart. There, at one mean-value k-point, away from Γ, VASP relaxed 18 defect structures with PBEsol, and then, with r²SCAN+rVV10, the best at each charge that the defect held. A relaxation stops, often at its first step in the second functional, once it is predicted to gain under 4 meV more in the first or 8 meV in the second, and that gain is counted. One that runs out of steps may have up to 50 meV left. The size correction (after Kumagai and Oba) uses a static permittivity of 6.4 to 14.8 by axis. Of three sites it is on the one that is lowest at a charge of +3, by 0.04 and 0.04 eV in PBEsol. Its other charges were started only there, and on another site its levels may differ."], "caution": "Some of these results are doubtful; see the notes after them.", "structure": {"cell": {"a": 6.602, "c": 13.143}, "sites": [["W", "1a", 0, 0, 0], ["W", "3j", 0.5, 0.5, 0], ["W", "3k", 0.8327, 0.1673, 0.5], ["Mo", "1d", "1/3", "2/3", 0.5], ["Se", "2g", 0, 0, 0.3737], ["Se", "2h", "1/3", "2/3", 0.1267], ["Se", "6n", 0.5001, 0.4999, 0.3734], ["Se", "6n", 0.8333, 0.1667, 0.1267]], "relaxed_in": "r²SCAN+rVV10", "starting_structure": "an ordered model of a disordered alloy, made by putting other elements into a structure from the Materials Project or the Crystallography Open Database and relaxing it with the learned potential PET-OMat"}, "values": {"stable_charges": null, "transition_levels": null}, "ground_state": {"method": "r²SCAN+rVV10", "program": "our DFT code", "energy_above_hull_meV_per_atom": 0, "magnetic_order": "none"}, "notes_on_the_results": {"notes": ["VASP then ran DD-RSH-CAM on four of the defect's structures and on the perfect cell, with the atoms held. Those are the states that were stable in r²SCAN or might become so, and the hybrid hasn't tested any other charge. The valence-band top is the perfect cell's highest level, moved by r²SCAN's step from its k-point to the true top, and the gap of 1.5 eV is DD-RSH-CAM's by our DFT code. These values leave out spin–orbit coupling, which narrows the ground state's gap by 0.07 eV. DD-RSH-CAM's share of exact exchange falls from 100% at short range to 8% at long range, which is the inverse of the crystal's electronic permittivity, and is half way between at 0.4 Å. Where a band edge is made of d levels whose shell isn't full, DD-RSH-CAM's gap can be far too wide: by 1 to 3 eV in the monoxides from MnO to NiO (Liu et al., 2020, J. Phys.: Condens. Matter 32, 015502). In our tests it is 0.7 eV too wide in TiO₂, whose shell is empty, and in LiCoO₂, whose cobalt has no moment, it is 6.5 eV where HSE06 gives 4.2.", "Its levels in DD-RSH-CAM aren't settled, since not every run finished soundly.", "Counting from the valence-band top, the study from r²SCAN+rVV10's energies, in HSE06's gap of 1.5 eV, has (+1/0) at 0.94 eV; (0/−1) at 1.37 eV. That puts (+1/0) 0.54 eV and (0/−1) 0.11 eV below HSE06's conduction-band bottom.", "These further numbers aren't settled. By DD-RSH-CAM's own states, at +1 and −1, (+1/−1) lies 0.24 eV below the conduction-band bottom.", "The remaining notes are on the crystal's structure and ground state.", "At its size, the gap in r²SCAN+rVV10 is typically 20 to 40% too narrow, by our tests, and can be under half the real one."]}, "run_times": {"this_property": ["Our DFT code, r²SCAN DFPT permittivity and Born charges with their ground state (24 atoms, 75 k-points, further k-points of its own for the field's response): 4.0 min on 4 vCPUs (AMD EPYC 9R45).", "Our DFT code, RPA@r²SCAN dielectric matrix at one q-point with its ground state (24 atoms, 4 k-points, 2,069 empty bands, 150 eV screening cutoff): 87 s on 16 vCPUs (AMD EPYC).", "Our DFT code, DD-RSH-CAM single point (24 atoms, 32 k-points): 3.7 min on 16 vCPUs (AMD EPYC).", "Our DFT code, DD-RSH-CAM's screened stand-in single point with band energies (24 atoms, 32 k-points, bands at 3 k-points): 3.0 min on 32 vCPUs (AMD EPYC).", "Our DFT code, r²SCAN single point, 2 runs (24 atoms): 18 s (32 k-points) and 41 s (108 k-points) on 4 vCPUs (AMD EPYC 9R45).", "Our DFT code, r²SCAN single point with band energies (24 atoms, 32 k-points, bands at 40 k-points): 27 s on 16 vCPUs (AMD EPYC).", "Our DFT code, r²SCAN single point with band energies, 3 runs (24 atoms): from 33 s (32 k-points, bands at 8 k-points) to 36 s (75 k-points, bands at 4 k-points) on 4 vCPUs (AMD EPYC), summing to 1.7 min.", "Our DFT code, HSE06 single point with band energies (24 atoms, 32 k-points, bands at 2 k-points): 2.4 min on 32 vCPUs (AMD EPYC).", "Our DFT code, r²SCAN DFPT Γ-point phonons, permittivity and Born charges with their ground state (24 atoms, 75 k-points, further k-points of its own for the field's response): 4.9 min on 16 vCPUs (AMD EPYC).", "pydefect, finite-size charge corrections, 25 runs: 2 to 4 s each on 4 vCPUs (AMD EPYC), summing to 64 s.", "Its runs, timed or not, include those on the perfect crystal, and the semilocal search for the defect's structures."]}}